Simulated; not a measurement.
{"formula": "KCu4AsS4", "space_group": "P2_1", "property": "point defect", "of": {"defect": "As vacancy"}, "method": {"name": "r²SCAN supercell at one k-point, searched from several starting structures in PBEsol, corrected for its size, and set against HSE06's band edges", "program": "VASP 6.6.1, with our DFT code for the band edges and the permittivity, our DFT code for the search for higher spins, and pydefect 0.10.1 for the correction"}, "notes": ["Charges from +1 to −3 were calculated, in a supercell of 80 atoms whose images lie 12.1 Å apart. There, at one mean-value k-point, away from Γ, VASP relaxed 32 defect structures with PBEsol, and then, with r²SCAN, the best at each charge that the defect held. A relaxation stops, often at its first step in the second functional, once it is predicted to gain under 4 meV more in the first or 8 meV in the second, and that gain is counted. One that runs out of steps may have up to 50 meV left. The size correction (after Kumagai and Oba) uses a static permittivity of 9.0 to 13.6 by axis.", "At a charge of −1 or above, the vacancy's holes can bond the anions around it in many ways. So further starting structures brought those anions together, or moved one towards the empty site. The most promising new structures, if any, were also relaxed in r²SCAN, and count where it finds them clearly lower. A still lower one isn't ruled out.", "The remaining notes are on the crystal's structure and ground state.", "r²SCAN puts Cu's and Ag's filled d levels too high, so such a compound's gap is typically 0.6 to 1.1 eV too narrow, and can close."], "caution": "Some of these results are doubtful; see the notes after them.", "structure": {"cell": {"a": 6.498, "b": 6.388, "c": 9.571, "beta": 102.97}, "sites": [["K", "2a", 0.1749, 0, 0.1363], ["Cu", "2a", 0.1347, 0.4907, 0.3889], ["Cu", "2a", 0.2065, 0.143, 0.5462], ["Cu", "2a", 0.4242, 0.1156, 0.8739], ["Cu", "2a", 0.48, 0.8543, 0.514], ["As", "2a", 0.3014, 0.6392, 0.7474], ["S", "2a", 0.0375, 0.4421, 0.6017], ["S", "2a", 0.1138, 0.9059, 0.8082], ["S", "2a", 0.3438, 0.4379, 0.9481], ["S", "2a", 0.4391, 0.622, 0.341]], "relaxed_in": "r²SCAN", "starting_structure": "a measured one from the Crystallography Open Database"}, "values": {"host_band_gap_eV": 2.25, "stable_charges": null, "transition_levels": [{"charges": "+1/-1", "above_valence_band_eV": null, "below_conduction_band_eV": null}, {"charges": "-1/-2", "above_valence_band_eV": null, "below_conduction_band_eV": null}, {"charges": "-2/-3", "above_valence_band_eV": null, "below_conduction_band_eV": null}], "formation_energy_with_fermi_level_at_valence_band_top_eV": {"+1": 1.11, "-1": null, "-2": null, "-3": 5.78}, "formation_energy_with_fermi_level_in_mid_gap_eV": null, "growth_for_these_energies": {"favours_the_defect": "most", "chemical_potentials_from_elements_at_0_K_eV": {"As": -0.03}, "in_equilibrium_with": ["the phases into which the crystal would decompose, in its place", "solid Cu₉As₄S₁₂ (structure by analogy)", "solid CuAsS from the Materials Project", "solid KCu₂S₂ from the Materials Project", "solid KCu₃S₂ (structure by analogy)"]}, "unpaired_electrons": {"+1": 0, "-1": null, "-2": null, "-3": null}}, "ground_state": {"method": "r²SCAN", "program": "our DFT code", "energy_above_hull_meV_per_atom": 21, "magnetic_order": "none"}, "notes_on_the_results": {"notes": ["Aligned by the mean electrostatic potential, HSE06's valence-band top lies 0.67 eV below r²SCAN's, and its conduction-band bottom 0.13 eV above r²SCAN's, whose gap is 1.44 eV with the supercell's settings. Unless it is said below, a deep level stays put while those edges move, so its depth changes by that edge's shift.", "At a charge of −3, one K atom nearby moves 2.5 Å towards the site, and then has 6 S at 3.05 to 3.47 Å and 5 Cu at 3.27 to 3.61 Å. At a charge of −2, with one unpaired electron and 63% of the atoms' spin on three Cu and two S, one K atom nearby moves 2.4 Å towards the site, and then has 6 S at 3.06 to 3.50 Å and 5 Cu at 3.18 to 3.58 Å. At a charge of −1, with two unpaired electrons and 59% of the atoms' spin on three S and three Cu, its 3 nearest S (at first 2.25 to 2.32 Å away) move by up to 0.3 Å outwards. At a charge of +1, one S atom nearby moves 2.6 Å, into the empty site, and then has 2 S at 2.09 to 2.17 Å and 1 Cu at 2.49 Å.", "These energies put the crystal 21 meV per atom above its competing phases of other formulas, which is within the functional's error, so it is taken as level with them, which narrows the chemical potentials' range or fixes them.", "Where a closed shell's last filled and first empty orbitals lay close in energy and were at least partly localised, our DFT code relaxed it in r²SCAN both without spin and as a triplet. For the charge of −1, where they lay 0.16 eV apart, the triplet was then relaxed in VASP too, and there it lies 0.07 eV lower than the closed shell, and so takes its place. So the spin at −1 is unsure in r²SCAN. No state with opposed spins and no net moment was sought.", "This method gives each carrier all of its band edge's move from r²SCAN to HSE06, or none of it, though a carrier may really take a part. Carriers that several atoms near the defect share are given none, which may leave the calculated state too low at a charge of 0, −1 and −2. So the energy at a charge of 0, −1 or −2 turns on that, and isn't settled. That leaves the list of stable charges, the formation energy in mid-gap and the levels (+1/−1), (−1/−2) and (−2/−3) unsettled.", "At a charge of −2 the search for a trapped hole found one that is bound, but only 22% of it lies on its leading atom.", "With the Fermi level at the conduction-band bottom, Cu on As's site and a distant vacancy of Cu together seem to cost less, so there this vacancy may turn into such a pair.", "These numbers aren't settled, and are only for information. The charges that came out stable are +1, −1, −2 and −3.", "With the Fermi level near enough to the conduction-band bottom its energy is below zero, so it would form until it had pushed the Fermi level back.", "The size correction reaches 1.7 eV, so the energy at a charge of −3 is less sure. No charge more positive than +1 was calculated, though one was stable low in the gap for most such vacancies that we took further, so a level may be missing. Each charge's spin was chosen at a k-point that splits degenerate levels, and in PBEsol unless another came close there or a triplet was run as above, so a higher one may be the true one. At a charge of +1 it has in effect become S on As's site beside a vacancy of S. No barrier to that change was calculated, so a plain vacancy may persist, with other levels. Only the nearest neighbours are listed, so longer bonds may be left out.", "Separate calculations, on this crystal or similar ones, suggest that, at a charge of −1, −2 or −3, the vacancy may have a lower structure than this search found, in which an atom of another element has left its own site for the empty one. So the values that this is estimated to change most aren't given, and others may be off by some tenths of an eV. The other values and notes are for the structures that were found, which may persist behind a barrier that wasn't calculated."], "on_the_method": {"known_error": "This sort of defect wasn't checked systematically, but donors' levels deeper than 0.1 eV were 0.4 eV from measured ones on average, and anion vacancies' 0.6 eV; formation energies were 0.5 eV off for Schottky and Frenkel pairs, nearly all in halides, and a like calculation of neutral oxygen vacancies was 0.8 eV off."}}, "run_times": {"this_property": ["Our DFT code, r²SCAN single point (20 atoms, 24 k-points): 24 s on 4 vCPUs (AMD EPYC).", "Our DFT code, HSE06 single point with band energies (20 atoms, 48 k-points, bands at 4 k-points): 4.7 min on 32 vCPUs (AMD EPYC).", "Our DFT code, r²SCAN single point with band energies (20 atoms, 48 k-points, bands at 4 k-points): 16 s on 4 vCPUs (AMD EPYC).", "Our DFT code, r²SCAN DFPT Γ-point phonons, permittivity and Born charges with their ground state (20 atoms, 60 k-points, further k-points of its own for the field's response): 3.3 min on 16 vCPUs (AMD EPYC).", "pydefect, finite-size charge corrections, 46 runs: 1 to 6 s each on 4 vCPUs, summing to 2.1 min.", "Our DFT code, r²SCAN relaxation of a supercell's atoms, to compare its spins, 2 runs (79 atoms, 1 k-point): 10 min (spin-polarised, 9 steps) and 12 min (11 steps) on 4 vCPUs (Intel Xeon).", "Its runs, timed or not, include those on the perfect crystal, and any on an element, but not those behind its hull of competing phases."]}}